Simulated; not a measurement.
{"property": "migration barrier of a dopant or an impurity", "host": "TiO2", "host_structure": "rutile", "guest": "Mn", "defect": "interstitial Mn", "charge": 3, "unpaired_electrons": 4, "choice_of_charge": "A rough first look in r²SCAN tried the charges +3, +2, +1 and 0, and set aside +1 and 0, for which it had no lowest form that held its carriers. This one was taken as the lowest of the rest over part of the gap. It needn't be the stable one at a given Fermi level.", "definition": "The highest point of the lowest path that was found on which the guest can travel without end in at least one direction, counted from the defect's lowest form (a form is a relaxed local minimum), at a fixed charge and spin. As for diffusion in equilibrium, the path needn't pass through that form, though a guest that starts there has to get out of it first. The guest may take a host atom's site while that atom stays beside it (within 3.3 Å for the lowest form, unless the path has a lower one, and about 4.5 Å on the way, or 0.3 Å more in the larger cell). It leaves out the energy to form the defect, and any trapping at others.", "method": "Plane-wave PAW DFT in our DFT code, on the host's r²SCAN lattice, with the supercell fixed and all atoms free. Forms were relaxed from many starts and joined by climbing-image elastic bands, in r²SCAN at 420 eV, in 72 sites with one mean-value k-point. The search then went on from its low forms and hops in 270 sites with one mean-value k-point. In all it took 123 relaxations and 128 bands in r²SCAN. r²SCAN's barrier is from single points on the deciding structures, at 520 eV with 2×2×2 k-points. HSE06's adds to each of those the change from r²SCAN to HSE06 in the 72-site cell, where both relaxed the forms and the bands. HSE06 had no search of its own. The number of unpaired electrons was held, and a path on which it changes could be lower. A charged cell has a uniform background, and no correction, which would nearly cancel in a barrier. There is no zero-point, thermal, spin–orbit or added dispersion term.", "known_errors": "Against measured barriers of interstitials, r²SCAN missed 13 in covalent semiconductors, mostly silicon, by 0.11 eV on average (at worst 0.75 too low); 5 of H, Li and He in TiO₂, SnO₂ and In₂O₃ by 0.42 eV on average (at worst 1.15 too low); and 10 loosely measured ones, most in nitrides, by 0.43 eV on average (at worst 1.15 too low). HSE06 did about as well. None was of a halogen or in HfO₂, ZrO₂ or Al₂O₃, and a measured barrier can include trapping or be along a harder direction. The search can miss a lower form or path. A second one, with other random starts and twice the effort, moved 3 of 97 barriers by over 0.1 eV. VASP, on the same structures, came within 0.02 eV of 18 r²SCAN barriers of closed-shell defects in hosts with a gap, on average, and 0.11 at worst.", "migration_barrier_eV": {"r2SCAN": 0.57, "HSE06": 0.55}, "r2SCAN_barrier_is_for_travel": "along [0 0 1]", "directions": {"about": "These are r²SCAN's as relaxed, and those by extent count from form A. Directions and planes are in the conventional cell, and stand for their equivalents, which together may span more dimensions than one path does. All but the lowest had a lighter search, and so are upper bounds.", "r2SCAN_barriers_by_extent_of_travel_eV": {"along [0 0 1]": 0.57, "in all three dimensions": 1.1}}, "path": {"about": "Structures and energies here are r²SCAN's as relaxed, before the final single points, and energies count from form A. A letter stands for all of a form's copies by symmetry, and a hop may be taken either way. Up to five of the lowest forms are listed, with those on the path. Other atoms than those named may lie well off their sites.", "forms": {"A": {"r2SCAN_energy_eV": 0.0, "is": "Mn between the sites. Nearest to the guest are 2 O at 1.81 Å and 4 O at 2.05 to 2.06 Å."}, "B": {"r2SCAN_energy_eV": 0.57, "is": "Mn between the sites. Nearest to the guest are 4 O at 1.80 to 1.98 Å and 2 O at 2.21 Å."}, "C": {"r2SCAN_energy_eV": 0.68, "is": "Mn on a site of Ti, with a displaced Ti atom 2.9 Å from it. Nearest to the guest are 6 O at 1.89 to 2.21 Å."}, "D": {"r2SCAN_energy_eV": 0.83, "is": "Mn on a site of Ti, with a displaced Ti atom 2.6 Å from it. Nearest to the guest are 5 O at 1.88 to 1.98 Å and 1 O at 2.28 Å."}, "E": {"r2SCAN_energy_eV": 0.88, "is": "Mn 1.0 Å from a site of Ti, with a displaced Ti atom 2.9 Å from it. Nearest to the guest are 3 O at 1.80 to 1.94 Å and 1 O at 2.19 Å."}}, "hops": [{"hop": 1, "between": ["A", "A"], "largest_moves": "Mn by 1.5 Å", "r2SCAN_energies_along_it_eV": [0.0, 0.21, 0.57, 0.21, 0.01], "is_the_highest": true}], "a_sequence_of_hops_that_repeats": [1], "at_the_highest_saddle": "Nearest to the guest are 4 O at 1.84 Å."}, "other_spins_with_energies_over_this_lowest_form": [{"unpaired_electrons": 2, "lowest_form_eV": {"r2SCAN_in_the_smaller_cell": 0.19}, "top_of_its_path_eV": {"r2SCAN_in_the_smaller_cell": 1.86}}], "r2SCAN_as_relaxed_by_sites_in_the_supercell_eV": {"72": 0.68, "270": 0.57, "72, for the larger cell's form and saddle": 0.68}, "structures": {"about": "The cells are the host's r²SCAN ones. The atoms are those within 4.5 Å of the guest, in Å from it, as r²SCAN relaxed them. The saddle needn't lie beside the lowest form.", "space_group": "P4_2/mnm (136)", "conventional_cell_ang": [[4.597, 0.0, 0.0], [0.0, 4.597, 0.0], [0.0, 0.0, 2.953]], "supercell_ang": [[13.791, 0.0, 0.0], [0.0, 13.791, 0.0], [0.0, 0.0, 14.767]], "lowest_form": ["Mn 0.00 0.00 0.00", "O 1.00 1.52 0.00", "O -1.00 -1.51 0.00", "O 1.32 -0.80 1.36", "O -1.32 0.80 -1.36", "O 1.32 -0.80 -1.36", "O -1.32 0.80 1.36", "Ti 2.68 0.04 0.00", "Ti -2.68 -0.04 0.00", "Ti 0.00 -2.51 1.52", "Ti 0.00 2.51 -1.52", "Ti 0.00 2.52 1.52", "Ti 0.00 -2.51 -1.52", "O 0.92 -3.21 0.00", "O -0.92 3.21 0.00", "O -0.89 -1.42 2.93", "O 0.89 1.42 2.93", "O -0.89 -1.42 -2.93", "O 0.89 1.42 -2.93", "Ti 2.18 0.00 -2.94", "Ti -2.18 0.00 2.94", "Ti -2.18 0.00 -2.94", "Ti 2.18 0.00 2.94", "O 3.25 0.89 -1.53", "O -3.25 -0.89 -1.53", "O 3.25 0.89 1.53", "O -3.25 -0.89 1.53", "O 3.75 -1.42 0.00", "O -3.75 1.42 0.00", "O -1.39 -3.75 1.48", "O -1.39 -3.75 -1.48", "O 1.39 3.75 -1.48", "O 1.39 3.75 1.48", "O 0.93 -3.20 2.97", "O -0.93 3.20 -2.97", "O 0.93 -3.20 -2.97", "O -0.93 3.20 2.97"], "highest_saddle": ["Mn 0.00 0.00 0.00", "O -1.46 0.93 0.63", "O 1.46 -0.93 0.63", "O -0.93 -1.46 -0.63", "O 0.93 1.46 -0.63", "O 0.85 1.39 2.14", "O -0.85 -1.39 2.14", "O 1.39 -0.85 -2.14", "O -1.39 0.85 -2.14", "Ti -0.01 2.63 0.76", "Ti 0.01 -2.63 0.76", "Ti 2.63 0.01 -0.77", "Ti -2.64 -0.01 -0.77", "Ti -2.37 -0.01 2.26", "Ti 2.37 0.01 2.26", "Ti -0.01 2.37 -2.26", "Ti 0.01 -2.37 -2.26", "O 0.90 -3.24 -0.77", "O -3.24 -0.90 0.77", "O 3.24 0.90 0.77", "O -0.90 3.24 -0.77", "O -1.39 0.88 3.68", "O 1.39 -0.88 3.68", "O -0.88 -1.39 -3.68", "O 0.88 1.39 -3.68", "O 0.91 -3.22 2.27", "O -0.91 3.23 2.27", "O -3.22 -0.91 -2.27", "O 3.23 0.91 -2.27", "O -1.40 -3.78 0.75", "O 1.40 3.78 0.75", "O 3.78 -1.40 -0.75", "O -3.78 1.40 -0.75", "Ti 0.04 2.19 3.66", "Ti -0.03 -2.19 3.66", "Ti -2.19 0.04 -3.66", "Ti 2.19 -0.04 -3.66"]}, "warnings_in_any_run_including_those_set_aside": {"cutoff_below_recommended": "The cutoff of 420 eV is below the recommended 500 eV.", "changed_orbitals": "An atom's p, d or f electrons moved to other orbitals or atoms between two SCF runs.", "changed_spin": "The magnetic moment of an atom or the cell changed by 0.4 Bohr magnetons between two SCF runs.", "neb_electronic_states": "The barrier may be based on energies from two different electronic states.", "neb_end_point": "The last end point is at least 0.999 eV higher than another geometry on the same side of the energy maximum, so the barrier from this end point is underestimated.", "band_order_not_read": "Two electronic states cross at the path's highest point.", "barrier_in_doubt": "The barrier may be inaccurate."}, "run_times": ["a first look at one charge, with several r²SCAN relaxations side by side, in our DFT code (73 atoms): 384 s on 16 vCPUs (AMD EPYC).", "a stretch of the search, which is many r²SCAN relaxations and elastic bands, in our DFT code, 3 runs (73 atoms): 6,069 to 11,546 s each on 16 vCPUs (AMD EPYC).", "r²SCAN single point, in our DFT code, 8 runs (73 atoms): 11 to 42 s each on 16 vCPUs (AMD EPYC).", "a stretch of the search, which is many r²SCAN relaxations and elastic bands, in our DFT code, 8 runs (73 to 271 atoms): 3,093 to 21,150 s each on 32 vCPUs (AMD EPYC).", "r²SCAN single point, at the higher cutoff and on the finer mesh, in our DFT code, 4 runs (271 atoms): 712 to 4,898 s each on 16 vCPUs (AMD EPYC, Intel Xeon).", "relaxations in r²SCAN and then in HSE06, in our DFT code, 2 runs (73 atoms): 132 to 204 s each on 16 vCPUs (AMD EPYC).", "elastic bands in r²SCAN and then in HSE06, with their ends' relaxations, in our DFT code, 2 runs (73 atoms): 615 to 1,332 s each on 16 vCPUs (AMD EPYC).", "HSE06 single point, in our DFT code, 2 runs (73 atoms): 80 to 189 s each on 16 vCPUs (AMD EPYC)."]}